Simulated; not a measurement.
{"film": "amorphous In–Ga–Zn oxide (In:Ga:Zn = 2:1:2)", "defect": "one added H", "method": "Plane-wave PAW DFT in VASP 6.6.1, with the potentials In_d, Ga_d_GW, Zn, O and H, at 450 eV, in a periodic amorphous cell of about 72 metal atoms, made self-consistent at the one k-point (¼, ¼, ¼). Each run begins with a rough one in PBEsol, which in a charged cell gives a BRMIX warning, as it starts from neutral atoms. Every run is a single point at a structure that r²SCAN relaxed in our DFT code, in a cell that a learned potential had quenched. A defect's structure is a minimum from a search about one site. It needn't be the lowest there, nor its charge the stable one. The cell has one defect for about 100 O, and a uniform background cancels any charge. Its O are matched to the perfect film's by the least movement, which also names any vacant site, and a distance from the defect is from the nearest of that site and its H. r²SCAN and LAK are meta-GGAs, and HSE06 is a screened hybrid. A shift is a core electron's binding energy, as XPS sees it, less its element's mean in the perfect cell. An initial-state shift has no hole, and is that of the depth of r²SCAN's 1s level, for the metals too. A shift with the hole comes from the cost in total energy of taking an electron from one atom's O 1s, In 3d, Ga 2p or Zn 2p shell and out of the cell, while the valence electrons relax, without spin, and the atoms and the other core electrons are held. That cost less the 1s level's depth is set against its mean over eight O, or two atoms of that metal, drawn at random from the perfect cell, and the difference is added to the initial-state shift. A defect's cell is aligned with the perfect one on the levels of the half of the atoms that lie furthest from the defect. The atoms described are any hydroxyl's O, the nearest metal to any H on metal and, where electrons are trapped, the nearby metal or pair of metals whose spheres gain most s electrons in r²SCAN. Beside an H, those must also match the metals that hold the electrons in our DFT code. If that leaves no O or no metal, the most changed one is added, which is that within 4 Å whose 1s level the defect moves most, up or down. In, Ga and Zn count as bonded to O within 2.65, 2.35 and 2.5 Å, and to H within 2.45, 2.2 and 2.25, and H to O within 1.3.", "film's_making": "The film is modelled by 7 cubic, periodic and stoichiometric cells of 161 atoms, with no surface and no hydrogen of their own. A learned potential cooled each from a melt, at 10 K/ps from 1,900 to 700 K, at no pressure. 1 more of this film's cells was dropped for beginning to crystallise. r²SCAN relaxed the cells to zero pressure, though a cube keeps a shear stress of about 1 GPa, and aged them: it put a vacancy (neutral, and +2) or a proton at each O, or a hydride beside each metal atom, relaxed, undid that and relaxed again, and kept any form that was over 0.04 eV lower with no O–O or metal–metal bond. A wider search can still find lower ones. A sputtered or ALD film isn't made so, and its structure may differ.", "known_errors": "An initial-state shift can have the wrong sign beside a defect: in our first 450 or so defects, r²SCAN's hole added 0.4 to 1.0 eV at a hydroxyl, and took 0.3 to 1.0 eV from a metal with trapped electrons, 0.2 ± 0.1 from a hydride's metal and 0.1 ± 0.2 from an O beside a vacancy. Beside a charged defect that was alone, with no free carriers, the shifts would be roughly 0.2 eV higher for each positive charge and lower for each negative one, which can be 100% of them, and that isn't added. The few drawn atoms leave the zero of the shifts with a hole unsure by about 0.04 eV, or 8% of a shift of 0.5 eV. In five defects' cells, a cutoff of 600 eV or four k-points moved r²SCAN's shifts by at most 0.01 eV, or 2% of their mean size. Between gases, such shifts were within about 5% of those of PySCF with all electrons, though each metal had only two or three gases. No larger cell was tried, and no second code has repeated a film.", "lab_check": "Against hydroxyls' measured O 1s shifts in eight crystalline hydroxides and oxyhydroxides, r²SCAN's were 14% (0.16 eV) off on average, mostly too small, which passes our bar of 25%. LAK's and HSE06's were 12% off. In amorphous InGaZnO₄, ZnGa₂O₄ and ZnAl₂O₄, seven separations of O 1s from a metal's line, less the same in that metal's own oxide, were 92% (0.23 eV) off in r²SCAN, which misses that bar, though the sources themselves scatter by 0.1 to 0.3 eV. The shifts of metal–metal bonds in GaSe and InSe had the right sign and were 33% too small, but are too few for a test. No shift at a vacancy or a hydride was checked.", "series": "XPS shifts: added H atoms in amorphous In–Ga–Zn oxide (In:Ga:Zn = 2:1:2)", "cell": {"name": "cell 3, site 116", "atoms_with_no_defect": "In28 Ga14 Zn28 O91", "side_Å": 12.62, "film's_density_g/cm³": 6.03}, "charge": "+1", "hydrogen_is": "a hydroxyl", "atoms_within_4_Å_of_the_defect_or_described_below,_by_their_numbers_in_this_cell,_xyz_in_Å": "H 161: 0.00 0.00 0.00; O 87: -0.10 -0.36 -0.95; O 105: 0.27 0.36 1.45; Ga 41: 1.65 -0.92 -1.36; Ga 36: -1.15 -0.71 1.92; Zn 63: -0.84 0.86 -2.39; O 101: 1.92 1.86 -0.55; In 17: 0.62 2.48 1.04; O 116: 2.68 -0.98 0.15; Zn 65: -1.14 -1.98 -1.89; O 152: -2.64 -1.08 0.90; In 1: 1.80 -1.15 2.24; O 117: -0.94 3.05 -0.42; O 73: -0.20 -2.20 2.39; Ga 30: -3.30 0.02 -0.48; O 130: -2.67 1.23 -1.81; O 107: 2.17 0.19 -2.78; O 70: 1.19 -2.47 -2.26; O 126: -0.61 -0.75 -3.56; O 145: -1.31 -3.48 -0.30; O 97: -3.34 1.50 0.89; O 122: -3.12 -1.57 -1.57; In 21: 3.73 0.99 -0.06; O 134: -2.20 0.03 3.25", "atoms": [{"line": "O 1s of atom 87", "is": "a hydroxyl's O", "neighbours_(and_how_many_O_each_metal_has)": "Ga at 1.88 Å (4 O), Zn at 2.03 Å (4 O), Zn at 2.14 Å (6 O); H at 1.020 Å", "from_the_defect_Å": 1.02, "in_the_perfect_film": "Ga at 1.87 Å (4 O), Ga at 1.97 Å (4 O), Zn at 2.05 Å (6 O), Zn at 2.06 Å (4 O)", "moved_from_there_Å": 0.3, "initial-state_shift_in_r²SCAN_eV": 0.89, "of_which_the_change_from_the_perfect_film_eV": 0.45, "shift_with_the_hole_eV": {"r²SCAN": 1.49, "LAK": 1.6, "HSE06": 1.5}}, {"line": "In 3d of atom 1", "is": "the most changed metal within 4 Å", "neighbours": "O at 2.08, 2.13, 2.19, 2.26, 2.28 and 2.29 Å; nearest metal Ga at 3.00 Å", "from_the_defect_Å": 3.1, "in_the_perfect_film": "O at 2.08, 2.16, 2.19, 2.20, 2.20 and 2.31 Å; nearest metal Ga at 2.90 Å", "moved_from_there_Å": 0.05, "initial-state_shift_in_r²SCAN_eV": -0.08, "of_which_the_change_from_the_perfect_film_eV": 0.31, "shift_with_the_hole_eV": {"r²SCAN": -0.09, "LAK": -0.1, "HSE06": -0.1}}], "other_atoms_within_4_Å": {"columns": "the atom (and its neighbours), its distance from the defect in Å, its initial-state shift in r²SCAN, and the change in that from the perfect film, in eV", "rows": ["O 105 (In2Ga) 1.52 0.17 0.68", "Ga 41 (4 O) 2.33 0.42 0.17", "Ga 36 (4 O) 2.35 0.09 0.23", "Zn 63 (4 O) 2.68 -0.03 -0.05", "O 101 (In3) 2.73 -0.14 0.01", "In 17 (6 O) 2.76 -0.36 0.15", "O 116 (In3Ga) 2.86 0.67 0.24", "Zn 65 (6 O) 2.97 -0.18 0.07", "O 152 (Ga2Zn2) 2.99 -0.07 0.13", "O 117 (In3) 3.22 -0.75 0.00", "O 73 (In2GaZn, was InGaZn) 3.25 -0.09 0.44", "Ga 30 (5 O) 3.33 0.05 0.07", "O 130 (In2GaZn) 3.45 0.05 -0.01", "O 107 (In2GaZn) 3.53 0.51 0.10", "O 70 (In2GaZn) 3.55 0.11 0.16", "O 126 (InZn3) 3.68 -0.21 0.06", "O 145 (InZn3) 3.73 -0.37 0.14", "O 97 (In2GaZn) 3.77 0.10 0.16", "O 122 (GaZn3) 3.83 -0.06 0.10", "In 21 (5 O) 3.86 0.19 -0.08", "O 134 (Ga2Zn2, was GaZn2) 3.93 0.56 0.88"]}, "initial-state_shifts_in_r²SCAN_of_the_cell's_90_O_other_than_a_hydroxyl's": {"mean_change_from_the_perfect_film_of_the_14_within_4_Å_eV": 0.22, "greatest_eV": {"here": 0.67, "at_the_same_sites_in_the_perfect_film": 0.59}, "number_over_+0.8_eV": {"here": 0, "at_the_same_sites_in_the_perfect_film": 0}}, "rough_addition_to_the_shifts_beside_the_defect_if_it_were_alone,_with_no_background_or_free_carriers,_as_a_point_charge_in_the_film's_calculated_static_permittivity_eV": 0.2, "mean_seconds_for_one_hole_on_16_vCPUs,_with_the_last_two_starting_from_r²SCAN's_orbitals": {"the start in PBEsol": 190, "r²SCAN": 374, "LAK": 520, "HSE06": 2310}, "run_times": ["r²SCAN ground state, with core levels and field gradients, in VASP, 2 runs (161 to 162 atoms): 564 to 598 s each on 16 vCPUs (AMD EPYC).", "single points with a core hole in r²SCAN, then LAK, then HSE06, in VASP, 2 runs (162 atoms): 3,341 to 3,451 s each on 16 vCPUs (Intel Xeon).", "LAK ground state, with core levels and field gradients, in VASP (162 atoms): 925 s on 16 vCPUs (AMD EPYC).", "HSE06 ground state, with core levels and field gradients, in VASP (162 atoms): 2,565 s on 16 vCPUs (Intel Xeon)."]}